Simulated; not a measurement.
{"formula": "C13H14FNO2S2Si", "space_group": "P-1", "property": "electric field gradients and quadrupole couplings", "method": {"name": "r²SCAN+rVV10", "program": "dft", "known_error": "In our tests on 74 crystals, 83 quadrupole couplings of various elements lay typically 10% from the measured ones, and within 25% four times in five, though small ones can be far off."}, "notes": ["The gradients are for atoms at rest. Vzz is the tensor's principal value of largest size. A coupling is the size of eQVzz/h, for the isotope's tabulated quadrupole moment Q (Stone, IAEA, INDC(NDS)-0833, 2021). A site's number counts its element's sites in the structure's order.", "Our tests had no ²H, and no ¹⁴N in a molecule. Where water or a CH₃, NH₃ or NH₄ group turns, a measured coupling is an average, and can be far smaller.", "The remaining notes are on the crystal's structure and ground state.", "In a crystal of molecules, the gap in r²SCAN+rVV10 was typically 35 to 45% narrower than by G₀W₀ in our tests."], "caution": "Some of these results are doubtful; see the notes after them.", "structure": {"cell": {"a": 6.926, "b": 8.569, "c": 13.303, "alpha": 74.7, "beta": 75.69, "gamma": 87.06}, "sites": [["N", "2i", 0.1007, 0.3421, 0.1549], ["H", "2i", 0.0831, 0.8082, 0.1148], ["H", "2i", 0.0759, 0.1471, 0.6806], ["H", "2i", 0.1113, 0.9473, 0.7525], ["H", "2i", 0.1775, 0.2212, 0.9791], ["H", "2i", 0.1871, 0.3232, 0.4853], ["H", "2i", 0.1669, -0.0012, 0.6108], ["H", "2i", 0.3357, 0.6725, 0.4271], ["H", "2i", 0.3877, 0.8703, 0.1925], ["H", "2i", 0.3864, 0.2355, 0.8201], ["H", "2i", 0.4296, 0.7302, 0.0489], ["H", "2i", 0.3849, 0.0217, 0.8742], ["H", "2i", 0.4137, 0.3852, 0.5797], ["H", "2i", 0.4644, 0.7283, 0.5116], ["H", "2i", 0.4695, 0.3701, 0.1141], ["Si", "2i", 0.4317, 0.0997, 0.6756], ["C", "2i", 0.0032, 0.3989, 0.2337], ["C", "2i", 0.0284, 0.6838, 0.9026], ["C", "2i", 0.0245, 0.2547, 0.0069], ["C", "2i", 0.1215, 0.7614, 0.0442], ["C", "2i", 0.1432, 0.2751, 0.4254], ["C", "2i", 0.1729, 0.0423, 0.6801], ["C", "2i", 0.2295, 0.6431, 0.8641], ["C", "2i", 0.2818, 0.1621, 0.3864], ["C", "2i", 0.3193, 0.7179, 0.0062], ["C", "2i", 0.3768, 0.6599, 0.9156], ["C", "2i", 0.3994, 0.0631, 0.3581], ["C", "2i", 0.4552, 0.1223, 0.8077], ["C", "2i", 0.4803, 0.7114, 0.4314], ["O", "2i", 0.0186, 0.4384, 0.6268], ["O", "2i", 0.3198, 0.5182, 0.2633], ["S", "2i", 0.1213, 0.4604, 0.3205], ["S", "2i", 0.2508, 0.5734, 0.7513], ["F", "2i", 0.0471, 0.7896, 0.5317]], "relaxed_in": "r²SCAN+rVV10", "starting_structure": "a measured one from the Crystallography Open Database"}, "values": {"sites": {"N": {"Vzz_1e21_V_per_m2": -8.68, "asymmetry": 0.2, "Vzz_axis": "at 54° to its shortest bond (to C)", "isotope": "14N", "quadrupole_coupling_size_MHz": 4.29, "highest_NQR_line_MHz": 3.44}, "H1": {"Vzz_1e21_V_per_m2": 2.87, "asymmetry": 0.06, "isotope": "2H", "quadrupole_coupling_size_MHz": 0.198, "highest_NQR_line_MHz": 0.152}, "H2": {"Vzz_1e21_V_per_m2": 2.8, "asymmetry": 0.03, "isotope": "2H", "quadrupole_coupling_size_MHz": 0.194, "highest_NQR_line_MHz": 0.147}, "H3": {"Vzz_1e21_V_per_m2": 2.9, "asymmetry": 0.03, "isotope": "2H", "quadrupole_coupling_size_MHz": 0.2, "highest_NQR_line_MHz": 0.152}, "H4": {"Vzz_1e21_V_per_m2": 2.9, "asymmetry": 0.05, "isotope": "2H", "quadrupole_coupling_size_MHz": 0.2, "highest_NQR_line_MHz": 0.153}, "H5": {"Vzz_1e21_V_per_m2": 2.5, "asymmetry": 0.05, "isotope": "2H", "quadrupole_coupling_size_MHz": 0.173, "highest_NQR_line_MHz": 0.132}, "H6": {"Vzz_1e21_V_per_m2": 2.83, "asymmetry": 0.03, "isotope": "2H", "quadrupole_coupling_size_MHz": 0.196, "highest_NQR_line_MHz": 0.148}, "H7": {"Vzz_1e21_V_per_m2": 2.87, "asymmetry": 0.02, "isotope": "2H", "quadrupole_coupling_size_MHz": 0.198, "highest_NQR_line_MHz": 0.15}, "H8": {"Vzz_1e21_V_per_m2": 2.88, "asymmetry": 0.02, "isotope": "2H", "quadrupole_coupling_size_MHz": 0.199, "highest_NQR_line_MHz": 0.15}, "H9": {"Vzz_1e21_V_per_m2": 2.86, "asymmetry": 0.02, "isotope": "2H", "quadrupole_coupling_size_MHz": 0.197, "highest_NQR_line_MHz": 0.149}, "H10": {"Vzz_1e21_V_per_m2": 2.88, "asymmetry": 0.06, "isotope": "2H", "quadrupole_coupling_size_MHz": 0.199, "highest_NQR_line_MHz": 0.153}, "H11": {"Vzz_1e21_V_per_m2": 2.85, "asymmetry": 0.03, "isotope": "2H", "quadrupole_coupling_size_MHz": 0.197, "highest_NQR_line_MHz": 0.149}, "H12": {"Vzz_1e21_V_per_m2": 2.83, "asymmetry": 0.03, "isotope": "2H", "quadrupole_coupling_size_MHz": 0.196, "highest_NQR_line_MHz": 0.148}, "H13": {"Vzz_1e21_V_per_m2": 2.84, "asymmetry": 0.04, "isotope": "2H", "quadrupole_coupling_size_MHz": 0.196, "highest_NQR_line_MHz": 0.149}, "H14": {"Vzz_1e21_V_per_m2": 2.75, "asymmetry": 0.06, "isotope": "2H", "quadrupole_coupling_size_MHz": 0.19, "highest_NQR_line_MHz": 0.146}, "Si": {"Vzz_1e21_V_per_m2": 4.14, "asymmetry": 0.09}, "C1": {"Vzz_1e21_V_per_m2": 1.12, "asymmetry": 0.97}, "C2": {"Vzz_1e21_V_per_m2": -2.18, "asymmetry": 0.36}, "C3": {"Vzz_1e21_V_per_m2": 2.76, "asymmetry": 0.28}, "C4": {"Vzz_1e21_V_per_m2": 2.86, "asymmetry": 0.1}, "C5": {"Vzz_1e21_V_per_m2": 4.15, "asymmetry": 0.68}, "C6": {"Vzz_1e21_V_per_m2": -0.77, "asymmetry": 0.1}, "C7": {"Vzz_1e21_V_per_m2": -2.66, "asymmetry": 0.02}, "C8": {"Vzz_1e21_V_per_m2": -1.98, "asymmetry": 0.22}, "C9": {"Vzz_1e21_V_per_m2": 3.07, "asymmetry": 0.06}, "C10": {"Vzz_1e21_V_per_m2": 2.87, "asymmetry": 0.45}, "C11": {"Vzz_1e21_V_per_m2": -4.02, "asymmetry": 0.26}, "C12": {"Vzz_1e21_V_per_m2": -0.94, "asymmetry": 0.28}, "C13": {"Vzz_1e21_V_per_m2": -0.79, "asymmetry": 0.14}, "O1": {"Vzz_1e21_V_per_m2": 11.8, "asymmetry": 0.19, "isotope": "17O", "quadrupole_coupling_size_MHz": 7.33, "highest_NQR_line_MHz": 2.18}, "O2": {"Vzz_1e21_V_per_m2": 11.6, "asymmetry": 0.1, "isotope": "17O", "quadrupole_coupling_size_MHz": 7.18, "highest_NQR_line_MHz": 2.15}, "S1": {"Vzz_1e21_V_per_m2": 1.4, "asymmetry": 0.54, "isotope": "33S", "quadrupole_coupling_size_MHz": 2.35, "highest_NQR_line_MHz": 1.23}, "S2": {"Vzz_1e21_V_per_m2": 16.5, "asymmetry": 0.59, "isotope": "33S", "quadrupole_coupling_size_MHz": 27.7, "highest_NQR_line_MHz": 14.6}, "F": {"Vzz_1e21_V_per_m2": 30.0, "asymmetry": 0.09}}}, "ground_state": {"method": "r²SCAN+rVV10", "program": "dft", "energy_above_hull_meV_per_atom": 390, "magnetic_order": "none"}, "notes_on_the_results": {"notes": ["By Löwdin's projections, N's p orbital along the axis of Vzz holds 1.57 electrons, and the two across it 1.14 each on average. These counts move charge from anions to cations, so they compare only between sites with like neighbours, and to about 0.03 electron. In our tests such counts followed large changes of a gradient, but not always those of about 10%.", "Where the asymmetry is near 1, Vzz's sign and axis say little."]}, "run_times": {"this_property": ["r²SCAN+rVV10 single point with electric field gradients (68 atoms, 72 k-points): 20 s on 16 vCPUs (AMD EPYC).", "r²SCAN+rVV10 single point (68 atoms, 72 k-points): 1.7 min on 16 vCPUs (Intel Xeon).", "Together these used 32 vCPU-minutes."]}}